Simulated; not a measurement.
{"formula": "Ni3V2O8", "space_group": "Cmce", "property": "the elastic constants, and the bulk, shear and Young's moduli, in a hybrid", "method": {"name": "small strains in a hybrid, starting from the crystal as relaxed in HSEsol", "program": "dft", "run_in": "HSEsol", "as_run": ["The DFT code strained the relaxed crystal in HSEsol. Its stresses aren't corrected for its coarse k-mesh, since we make no such correction for a magnetic insulator."], "in_general": "The crystal is strained slightly along each independent direction, in the hybrid that relaxed it and its own magnetic order. Each cell's atoms are relaxed on a coarse k-mesh, and r²SCAN's change of stress on a fine one corrects for that, except in a magnetic or correlated insulator, or where a strain nearly closes r²SCAN's gap. The moduli are Hill's means at 0 K. The DFT code relaxes the crystal and each strained cell's atoms, and gives the stresses. Our own scripts combine them and fit the constants."}, "notes": ["The DFT code strained the relaxed crystal in HSEsol. Its stresses aren't corrected for its coarse k-mesh, since we make no such correction for a magnetic insulator."], "structure": {"cell": {"a": 5.849, "b": 11.27, "c": 8.145}, "sites": [["Ni", "4a", 0, 0, 0], ["Ni", "8e", 0.25, 0.1299, 0.25], ["V", "8f", 0, 0.124, 0.6185], ["O", "8f", 0, -0.0006, 0.2458], ["O", "8f", 0, 0.2487, 0.2289], ["O", "16g", 0.2333, 0.1184, 0.499]], "relaxed_in": "HSEsol", "starting_structure": "a measured one from the Crystallography Open Database"}, "values": {"bulk_modulus_in_GPa": 153, "shear_modulus_in_GPa": 75, "Young's_modulus_in_GPa": 194}, "notes_on_the_results": {"notes": ["Elastic constants in GPa (atoms relaxed under strains of about 1%, x along a and y in the plane of a and b, averaged over magnetic domains): C₁₁ = 243, C₁₂ = 103, C₁₃ = 97.6, C₂₂ = 271, C₂₃ = 102, C₃₃ = 256, C₄₄ = 68.0, C₅₅ = 78.8, C₆₆ = 74.4.", "A polycrystal, by Hill's mean: bulk modulus 153 GPa, shear modulus 75.2 GPa, Young's modulus 194 GPa, Poisson's ratio 0.29."]}, "run_times": {"this_calculation": ["HSEsol relaxation in a fixed cell for the elastic constants, 9 runs (26 atoms, 24 k-points, spin-polarised): from 13 min (3 steps) to 54 min (9 steps) on 16 vCPUs, summing to 4.2 h."]}}